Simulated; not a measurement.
{"formula": "InGa2Sb3", "space_group": "Cc", "property": "phonon spectrum", "method": {"name": "harmonic phonons by finite displacements in r²SCAN+rVV10", "program": "The DFT code for the forces and phonopy 4.13 for the dynamical matrices, with our own scripts for the force constants, their interpolation and the sums", "known_error": "In our tests of r²SCAN on insulators without moments, the highest optical frequency at Γ, without any longitudinal shift, was typically 1.3% from the measured one (91 crystals) and the entropy at 298 K 1.2% (62), with nine in ten within about 6 and 4%, but one soft polar mode was 30% too low. Those tests had phonopy's usual interpolation, and not this one, which hasn't been tested against measurement. It's least sure for the softest sound waves, which it can make too stiff or too soft, and so for the displacements, above all in layers, chains or molecules."}, "notes": ["The force constants are from frozen waves at 6 distinct wavevectors, on a superlattice that is at least 15 Å across.", "The LO–TO splitting is from Born charges and ε∞ found by perturbation theory with r²SCAN.", "The optical frequencies at Γ are without the shift of the longitudinal modes.", "The sums over the modes are given whether or not the crystal survives to each temperature, and leave out anharmonicity and thermal expansion.", "An instability between the calculated wavevectors could be missed, as could a weak one to a uniform strain.", "The Debye temperature is that of a Debye spectrum with the same mean frequency, and can lie far from the usual one, which rests on the sound waves.", "Wavevectors q are in the reciprocal axes of the conventional cell. After ≡ comes the shortest equivalent one.", "The values leave out spin–orbit coupling.", "The remaining notes are on the crystal's structure and ground state.", "The ground state's two gaps alone don't show whether spin–orbit coupling has inverted the bands.", "With spin–orbit coupling a gap in r²SCAN+rVV10 is usually too narrow, unless the bands are inverted, so it needn't be nearer the real one than the gap without."], "caution": "The crystal's structure or ground state is in some doubt; see the notes after the results.", "values": {"has_imaginary_modes": false, "highest_frequency_cm-1": 226, "optical_frequencies_at_gamma_cm-1": [39, 39, 49, 53, 60, 63, 73, 74, 78, 80, 132, 134, 136, 139, 147, 163, 163, 168, 168, 178, 182, 195, 196, 200, 202, 204, 207, 208, 214, 215, 216, 220, 220], "highest_longitudinal_frequency_at_gamma_cm-1": 226, "frequencies_at_zone_boundary_cm-1": {"q = (0, 0, 1/2)": [35, 35, 35, 35, 52, 52, 60, 60, 74, 74, 77, 77, 95, 95, 131, 131, 139, 139, 162, 162, 168, 168, 182, 182, 198, 198, 204, 204, 206, 206, 213, 213, 215, 215, 218, 218], "q = (1, 0, 0) ≡ (0, 1, 0)": [38, 38, 40, 41, 47, 49, 54, 56, 61, 63, 75, 76, 88, 91, 131, 135, 148, 156, 165, 165, 176, 177, 179, 182, 193, 197, 201, 206, 206, 209, 210, 211, 212, 214, 219, 220], "q = (1/2, 1/2, 1/2)": [39, 39, 42, 47, 48, 49, 55, 58, 59, 60, 67, 69, 102, 104, 120, 121, 148, 156, 172, 174, 176, 177, 180, 180, 194, 201, 203, 205, 206, 207, 208, 209, 212, 214, 217, 219], "q = (1/2, 1/2, 0)": [41, 44, 48, 49, 53, 55, 57, 64, 67, 71, 74, 76, 92, 95, 126, 130, 131, 132, 164, 171, 174, 175, 178, 185, 193, 197, 201, 204, 207, 208, 209, 211, 213, 213, 216, 219], "q = (1, 0, 1/2) ≡ (0, 1, 1/2)": [46, 46, 50, 50, 55, 55, 60, 60, 63, 63, 72, 72, 110, 110, 113, 113, 131, 131, 170, 170, 177, 177, 182, 182, 199, 199, 202, 202, 207, 207, 209, 209, 211, 211, 216, 216]}, "dispersion_cm-1": {"(ζ, 0, 0)": {"ζ = 0": [0, 0, 0, 39, 39, 49, 53, 60, 63, 73, 74, 78, 80, 132, 134, 136, 139, 147, 163, 163, 168, 169, 178, 182, 195, 196, 200, 202, 204, 207, 209, 215, 215, 217, 220, 225], "ζ = 1/2*": [34, 37, 49, 51, 52, 56, 59, 61, 61, 72, 76, 78, 92, 110, 113, 130, 135, 135, 162, 166, 175, 176, 180, 185, 193, 196, 202, 205, 208, 208, 209, 211, 212, 214, 217, 217], "ζ = 1": [38, 38, 40, 41, 47, 49, 54, 56, 61, 63, 75, 76, 88, 91, 131, 135, 148, 156, 165, 165, 176, 177, 179, 182, 193, 197, 201, 206, 206, 209, 210, 211, 212, 214, 219, 220]}, "(0, ζ, 0)": {"ζ = 0": [0, 0, 0, 39, 39, 49, 53, 60, 63, 73, 74, 78, 80, 132, 134, 136, 139, 147, 163, 163, 168, 168, 178, 182, 195, 196, 200, 202, 204, 207, 208, 214, 216, 216, 220, 226], "ζ = 1/2*": [22, 31, 45, 46, 48, 50, 53, 55, 58, 64, 67, 72, 75, 118, 138, 139, 140, 148, 162, 168, 172, 175, 177, 183, 195, 195, 200, 203, 204, 208, 209, 212, 214, 217, 218, 222], "ζ = 1": [38, 38, 40, 41, 47, 49, 54, 56, 61, 63, 75, 76, 88, 91, 131, 135, 148, 156, 165, 165, 176, 177, 179, 182, 193, 197, 201, 206, 206, 209, 210, 211, 212, 214, 219, 220]}, "(0, 0, ζ)": {"ζ = 0": [0, 0, 0, 39, 39, 49, 53, 60, 63, 73, 74, 78, 80, 132, 134, 136, 139, 147, 163, 163, 168, 168, 178, 184, 195, 196, 200, 202, 204, 207, 208, 214, 215, 219, 220, 224], "ζ = 1/4*": [21, 21, 39, 39, 48, 53, 55, 59, 61, 74, 75, 77, 78, 130, 133, 133, 138, 138, 163, 163, 167, 168, 181, 183, 195, 200, 201, 203, 205, 207, 207, 213, 214, 218, 219, 222], "ζ = 1/2": [35, 35, 35, 35, 52, 52, 60, 60, 74, 74, 77, 77, 95, 95, 131, 131, 139, 139, 162, 162, 168, 168, 182, 182, 198, 198, 204, 204, 206, 206, 213, 213, 215, 215, 218, 218]}}, "density_of_states": {"bin_width_cm-1": 20, "percent_of_modes": [0, 3, 19, 12, 1, 3, 9, 2, 13, 9, 28, 1]}, "mean_frequency_cm-1": 137, "mean_frequency_by_element_cm-1": {"In": 118, "Ga": 161, "Sb": 128}, "debye_temperature_of_the_mean_frequency_K": 263, "widest_gap_cm-1": 7, "branch_groups": [{"branches": 18, "range_cm-1": [0, 156], "kinetic_energy_percent": {"Sb": 61, "Ga": 22, "In": 17}}, {"branches": 6, "range_cm-1": [162, 185], "kinetic_energy_percent": {"In": 45, "Sb": 43, "Ga": 11}}, {"branches": 12, "range_cm-1": [192, 226], "kinetic_energy_percent": {"Ga": 61, "Sb": 37}}], "zero_point_energy_meV_per_atom": 25.5, "vibrational_free_energy_meV_per_atom": {"50 K": 24, "100 K": 18, "200 K": -6, "298 K": -42, "600 K": -196, "1000 K": -460}, "vibrational_entropy_J_per_K_mol_atoms": {"50 K": 6.6, "100 K": 16.2, "200 K": 30.4, "298 K": 39.8, "600 K": 56.8, "1000 K": 69.4}, "isochoric_heat_capacity_J_per_K_mol_atoms": {"50 K": 9.9, "100 K": 17.8, "200 K": 22.7, "298 K": 23.9, "600 K": 24.7, "1000 K": 24.8}, "isochoric_specific_heat_at_298_K_J_per_g_K": 0.231, "mean_on_site_force_constant_N_per_m": {"In": 119, "Ga": 124, "Sb": 146}, "rms_displacement_along_one_axis_at_298_K_Å": {"In": 0.117, "Ga": 0.11, "Sb": 0.103}, "rms_displacement_along_one_axis_at_0_K_Å": {"In": 0.043, "Ga": 0.046, "Sb": 0.039}, "rms_displacement_by_axis_at_298_K_Å": {"In": {"a": 0.116, "b": 0.116, "c": 0.118}, "Ga": {"a": 0.111, "b": 0.11, "c": 0.11}, "Sb": {"a": 0.103, "b": 0.103, "c": 0.103}}}, "structure": {"cell": {"a": 7.64, "b": 13.249, "c": 7.629, "beta": 109.3}, "sites": [["In", "4a", 0, 0.0855, 0], ["Ga", "4a", 0.0002, 0.4168, -0.0002], ["Ga", "4a", 0.4995, 0.246, 0.9993], ["Sb", "4a", 0.3652, 0.4079, 0.1119], ["Sb", "4a", 0.3684, 0.2412, 0.6294], ["Sb", "4a", 0.3898, 0.0817, 0.1312]], "relaxed_in": "r²SCAN+rVV10", "starting_structure": "a calculated one from the Alexandria database"}, "ground_state": {"method": "r²SCAN+rVV10", "program": "dft", "energy_above_hull_meV_per_atom": 7, "magnetic_order": "none"}, "notes_on_the_results": {"notes": ["For the interpolation, each force constant, apart from the dipoles' part, which is summed by Ewald's method, is shared among its pair's periodic images, with weights that fall as the seventh power of their distance, and the shares are then adjusted to meet Born and Huang's conditions of rotational invariance and zero stress. That leaves the modes at the superlattice's own wavevectors as they were calculated.", "The zone's boundary is listed only where a wave doubles the cell. The softest mode there has 56% of its kinetic energy on Sb, 24% on In and 20% on Ga. In moves furthest.", "The dispersion's lines are in the reciprocal axes of the conventional cell, and run from Γ up to the wave that doubles the primitive cell. A point with * is interpolated, which is least sure for the lowest branches, and can make a real mode imaginary, or an imaginary one real. At ζ = 0 the longitudinal modes have their shift for that direction.", "The remaining notes are on the crystal's structure and ground state.", "In r²SCAN+rVV10, a gap as narrow as this crystal's is often half the real one, or less."]}, "run_times": {"this_property": ["r²SCAN+rVV10 single point, 163 runs: from 14 s (12 atoms, 192 k-points) to 73 s (24 atoms, 96 k-points) on 16 vCPUs, summing to 2.3 h.", "r²SCAN DFPT permittivity and Born charges with their ground state (12 atoms, 5×5×5 k-mesh, further k-points of its own for the field's response): 4.3 min on 16 vCPUs (AMD EPYC).", "phonopy, phonon spectrum and thermal properties from given force constants (12 atoms): 4 s on 4 vCPUs (AMD EPYC).", "phonopy, phonon spectrum and thermal properties from given force constants (12 atoms): 16 s on 1 vCPU (Intel Xeon).", "phonopy, phonon density of states from given force constants (12 atoms): 6 s on 1 vCPU (Intel Xeon).", "phonopy, phonon dispersion from given force constants (12 atoms): 1 s on 1 vCPU (Intel Xeon).", "Together these used 39 vCPU-hours."]}}